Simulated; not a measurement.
{"subject": "Diffusion of one Ta adatom at a B step (with a triangular microfacet) of Au(111)", "series": ["Adatoms at a B step (with a triangular microfacet) of Au(111), in which the adatom changes", "Ta adatoms at a B step (with a triangular microfacet) of metals' close-packed faces, in which the substrate's metal changes"], "substrate": "The cell has Au₉₆ and one adatom, in 11.60 × 13.60 Å at 90°, and is 25.6 Å high. It was cut from the fcc crystal (a = 4.101 Å in r²SCAN+rVV10), with close-packed rows along x, and its lowest 48 atoms are held. The slab is the vicinal (3 3 2) face, whose straight steps have no kinks and lie only five or six rows apart. The clean slab was relaxed in each semilocal method, also from one random shake, which found nothing lower by over 0.02 eV. No other reconstruction was tried, whatever the real face does.", "method": {"r²SCAN+rVV10": "Plane-wave PAW in the DFT code, with a cutoff of 450 eV (the middle of a smooth one), 3 × 3 k-points centred on Γ, Gaussian smearing of 0.15 eV extrapolated to zero, and a dipole correction. Spin is collinear, with a free moment. Each site and saddle is converged to 0.03 eV/Å on DFT's own forces, and each saddle's DFT curvature along its path is negative or nearly zero, unless a doubt says otherwise. Forces had an SCF tolerance of 1e-6 eV an atom, which is looser than the default. Each energy had the default, and the program's search for lower electronic states.", "PBEsol": "Converged in the same way at its own lattice constant (-0.4%), with a cutoff of 420 eV. r²SCAN+rVV10's points didn't give its barriers, so it had a search of its own, from those paths.", "RPBE": "Converged in the same way at its own lattice constant (+2.4%), with a cutoff of 420 eV. r²SCAN+rVV10's points didn't give its barriers, so it had a search of its own, from those paths.", "search": "The learned potential PET-MAD-S v1.6.0 and then PET-OMAD-S v1.0.0, corrected to this case's 31 r²SCAN+rVV10 points, proposed the structures. From 19 unlike places it found 3 sites and traced 2 paths between sites. Exchange with the surface's atoms isn't covered. Every energy here is DFT's, but which sites a saddle joins, and the stability of each point in other directions, rest on that corrected potential.", "left_out": "The energies have no zero-point or thermal part, and no spin–orbit coupling. The cell is neutral, and the surface has no defects but those named."}, "known_errors": ["Against 5 measured barriers along steps, r²SCAN+rVV10's median error is 35% (0.27 eV), and against 10 measured Ehrlich–Schwoebel barriers it is 0.15 eV (120% of their mean size), with 0.68 eV the worst. PBEsol's are 39% and 136%, and RPBE's 30% and 98%. Always guessing the median measured value would err by 18% and 0.05 eV (44%), so both miss our marks. It was noticed afterwards that one measured descent probably counts from a trap at the step's brink. Counted so, r²SCAN+rVV10's median error falls to 0.10 eV (85%), which still misses. Real steps have kinks, at which descent can be easier. On flat faces, mostly of metals, r²SCAN+rVV10's barriers have a median error of 26% against 87 measurements, which misses our mark of 20%.", "Against 26 measured adsorption energies of metal atoms, nearly all on metals, r²SCAN+rVV10's median error is 26% (0.53 eV; always guessing the measured median gives 15%), and it binds too strongly in 21. That misses our mark of 10%.", "A harder search from other starts, begun on another potential, was made for 7 random cases of this sort (1 slower one had not ended, and may do worse). It changed none of 27 barriers by over 0.03 eV, and 1 more had a value in only one of the searches. Rearranged structures are only met by chance, and it met one over 0.1 eV below the usual search's lowest in none of those cases.", "In 4 random cases at steps, one more layer with a finer k-mesh and more vacuum changed barriers by a mean of 0.02 eV (4% of their mean size) and at most 0.05 eV, and adsorption energies by a mean of 0.01 eV (1% or less of their mean size) and at most 0.01 eV. It changed one case's Ehrlich–Schwoebel barriers by more, from +0.09 to -0.06 eV by a hop, and from -0.07 to -0.16 by exchange. Wider terraces weren't tried. "], "meanings": "An adsorption energy is from the clean slab and the free atom, and is negative where the atom binds. The terrace's hop runs along the step, between the first and second rows behind the edge's own. A barrier for descending counts from the lowest site at the brink, or from the terrace's if the brink has none. An Ehrlich–Schwoebel barrier is the descent's saddle less that of the terrace's hop. In an exchange the adatom takes the place of an atom of the edge, and pushes it out to the step's foot. Exchange on the terrace and along the foot isn't covered, though on some (100) faces it is the terrace's easier move.", "doubts": ["Some of these results are doubtful; see the notes after them."], "energies_eV": {"adsorption energy in the rearranged structure": {"r²SCAN+rVV10": -7.395}}, "not_found": ["r²SCAN+rVV10 has no barrier for hopping on the terrace, as it didn't converge on a saddle at the top of the path.", "PBEsol has no barrier for hopping on the terrace, as its search found no stable site or no path for that.", "RPBE has no barrier for hopping on the terrace, as it didn't converge on a saddle at the top of the path.", "r²SCAN+rVV10 has no barrier for hopping along the step's foot, as its search found no stable site or no path for that.", "PBEsol has no barrier for hopping along the step's foot, as its search found no stable site or no path for that.", "RPBE has no barrier for hopping along the step's foot, as the paths that were tried lead down into a rearranged structure.", "r²SCAN+rVV10 has no barrier for descending by a hop, as its search found no stable site or no path for that.", "PBEsol has no barrier for descending by a hop, as its search found no stable site or no path for that.", "RPBE has no barrier for descending by a hop, as the paths that were tried lead down into a rearranged structure."], "sites_and_saddles_in_r²SCAN+rVV10": {"terrace site": {"nearest_neighbours_A": "2 Au at 2.49, 1 Au at 2.66, 1 Au at 2.69", "distance_beyond_the_edge's_row_A": -4.86, "height_over_the_edge's_row_A": 1.83, "most_displaced_atom_of_the_slab": "Au, by 0.40 Å", "adatom's_Bader_charge_e": 1.31, "adatom's_Hirshfeld_moment_muB": 1.19, "cell's_moment_muB": 1.31, "change_in_the_work_function_eV": -0.44, "atoms_around_the_adatom_A": "Ta 0.00 0.00 0.00; Au 1.78 0.30 -1.72; Au -1.78 0.30 -1.72; Au 0.00 2.53 -0.83; Au 0.00 -2.06 -1.73; Au 0.00 1.61 -3.77; Au 2.96 2.72 -1.14; Au -2.96 2.72 -1.14; Au 2.95 -2.17 -2.04; Au -2.95 -2.17 -2.04"}, "rearranged structure": {"energy_over_the_terrace_site_eV": -2.817, "nearest_neighbours_A": "1 Au at 2.67, 1 Au at 2.74, 1 Au at 2.76, 2 Au at 2.79, 1 Au at 2.80, 1 Au at 2.81, 1 Au at 2.82, 1 Au at 2.83", "distance_beyond_the_edge's_row_A": -2.34, "height_over_the_edge's_row_A": -0.14, "most_displaced_atom_of_the_slab": "Au, by 2.86 Å, with its neighbours 1 Au at 2.67, 1 Au at 2.79, 1 Au at 2.81, 1 Au at 2.82, 1 Au at 2.85 Å", "adatom's_Bader_charge_e": 1.71, "adatom's_Hirshfeld_moment_muB": 0.0, "change_in_the_work_function_eV": 0.01, "atoms_around_the_adatom_A": "Ta 0.00 0.00 0.00; Au 0.01 -1.22 -2.38; Au -1.37 2.27 0.66; Au 1.43 1.28 -1.98; Au -1.44 1.33 -1.99; Au 1.41 2.31 0.68; Au -1.39 -2.43 -0.01; Au 1.41 -2.43 0.00; Au -2.78 -0.12 0.45; Au 2.80 -0.09 0.39; Au -2.89 -1.19 -2.31; Au 2.92 -1.20 -2.33; Au -0.01 3.95 -1.27"}}, "clean_surface": {"work_function_eV": {"r²SCAN+rVV10": 5.19, "PBEsol": 5.21, "RPBE": 4.96}}, "free_atom": {"moment_muB": {"r²SCAN+rVV10": 3.0, "PBEsol": 3.0, "RPBE": 3.0}}, "notes_on_the_results": {"doubts": ["In RPBE a path between sites leads down into a rearranged structure, on the corrected potential. It wasn't counted as a hop, so the atom may well sink or react before it hops, and no rates are given."]}, "run_times": ["r²SCAN+rVV10 relaxation of a bulk metal in the DFT code (1 atoms): 8 s on 8 vCPUs (AMD EPYC).", "r²SCAN+rVV10 relaxation of a clean slab (96 atoms): 1,033 s on 16 vCPUs (Intel Xeon).", "search for sites and paths on the learned potential PET-MAD-S v1.6.0 (97 atoms): 333 s on 8 vCPUs (Intel Xeon).", "r²SCAN+rVV10 single points that steer the search in the DFT code, 9 runs (97 atoms): 15 to 32 s each on one H100.", "search for sites and paths on the learned potential PET-OMAD-S v1.0.0, corrected to the DFT points so far, 7 runs (97 atoms): 49 to 618 s each on 8 vCPUs (AMD EPYC, Intel Xeon).", "r²SCAN+rVV10 points that settle a minimum, and its search for lower states, in the DFT code, 2 runs (97 atoms): 49 to 58 s each on one H100.", "r²SCAN+rVV10 points that settle a saddle, and its search for lower states, in the DFT code, 2 runs (97 atoms): 63 to 79 s each on one H100.", "r²SCAN+rVV10 single point of a clean slab, with the search for lower states, in the DFT code (96 atoms): 1,670 s on 16 vCPUs (Intel Xeon).", "r²SCAN+rVV10 states of a free atom in the DFT code (1 atoms): 49 s on 8 vCPUs (AMD EPYC).", "PBEsol relaxation of a bulk metal in the DFT code (1 atoms): 7 s on 8 vCPUs (AMD EPYC).", "PBEsol relaxation of a clean slab, 2 runs (96 atoms): 101 to 1,015 s each on 16 vCPUs (Intel Xeon, Intel Xeon 6975P-C).", "PBEsol single point of a clean slab, with the search for lower states, in the DFT code (96 atoms): 1,478 s on 16 vCPUs (Intel Xeon).", "PBEsol states of a free atom in the DFT code (1 atoms): 16 s on 8 vCPUs (AMD EPYC).", "PBEsol points that settle a minimum, and its search for lower states, in the DFT code, 2 runs (97 atoms): 34 to 37 s each on one H100.", "PBEsol single points that steer the search in the DFT code (97 atoms): 13 s on one H100.", "RPBE relaxation of a bulk metal in the DFT code (1 atoms): 7 s on 8 vCPUs (AMD EPYC).", "RPBE relaxation of a clean slab, 2 runs (96 atoms): 78 to 1,030 s each on 16 vCPUs (AMD EPYC, Intel Xeon Platinum 8488C).", "RPBE single point of a clean slab, with the search for lower states, in the DFT code (96 atoms): 596 s on 16 vCPUs (Intel Xeon).", "RPBE states of a free atom in the DFT code (1 atoms): 17 s on 8 vCPUs (AMD EPYC).", "RPBE points that settle a minimum, and its search for lower states, in the DFT code, 2 runs (97 atoms): 40 to 53 s each on one H100.", "search for sites and paths on the learned potential PET-OMat-S v1.0.0, corrected to the DFT points so far, 4 runs (97 atoms): 211 to 727 s each on 8 vCPUs (AMD EPYC, Intel Xeon).", "RPBE single points that steer the search in the DFT code, 6 runs (97 atoms): 13 to 19 s each on one H100.", "RPBE points that settle a saddle, and its search for lower states, in the DFT code, 3 runs (97 atoms): 37 to 48 s each on one H100."]}